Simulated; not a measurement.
{"formula": "Ba2HfZrSe6", "space_group": "Fm-3m", "property": "Bader charges", "method": {"name": "r²SCAN+rVV10, with Bader's analysis of the density", "program": "our DFT code", "known_error": "In our tests on over 100 crystals, our DFT code's and VASP's mean charges of an element differed by 0.01 e in the median, and by about 0.3 e at most, in perchlorates, where our DFT code's match a calculation with all the electrons."}, "notes": ["A Bader charge is not an oxidation state: in a salt it's usually smaller, and in an alloy it also counts how the atoms share the space.", "Our own script averages the atoms' charges, and gives any maximum of the density on a bond between two like atoms of a non-metal or metalloid to those atoms.", "The values leave out spin–orbit coupling.", "The remaining notes are on the crystal's structure and ground state.", "With spin–orbit coupling a gap in r²SCAN+rVV10 is usually too narrow, so it needn't be nearer the real one than the gap without."], "caution": "The crystal's structure or ground state is in some doubt; see the notes after the results.", "values": {"mean_charges_e": {"Ba": 1.56, "Hf": 2.11, "Zr": 2.06, "Se": -1.21}, "mean_basin_volumes_Å3": {"Ba": 29.4, "Hf": 12.6, "Zr": 12.8, "Se": 33.4}}, "structure": {"cell": {"a": 10.438}, "sites": [["Ba", "8c", 0.25, 0.25, 0.25], ["Hf", "4a", 0, 0, 0], ["Zr", "4b", 0.5, 0.5, 0.5], ["Se", "24e", 0.249, 0, 0]], "relaxed_in": "r²SCAN+rVV10", "starting_structure": "a calculated one from the Alexandria database"}, "ground_state": {"method": "r²SCAN+rVV10", "program": "our DFT code", "energy_above_hull_meV_per_atom": 90, "magnetic_order": "none"}, "notes_on_the_results": {"notes": ["The remaining notes are on the crystal's structure and ground state.", "The crystal's relaxation began in space group Pmmn with 20 atoms in the primitive cell, and ended within 0.03 Å of the higher symmetry of space group Fm-3m.", "In r²SCAN+rVV10, a gap as narrow as this crystal's is often half the real one, or less."]}, "run_times": {"this_property": ["Our DFT code, r²SCAN+rVV10 single point with Bader charges (10 atoms, 5×5×5 k-mesh): 28 s on 4 vCPUs (Intel Xeon)."]}}